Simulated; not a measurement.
{"formula": "Na3OCl", "space_group": "Pm-3m", "property": "self-trapping of a carrier as a small polaron", "of": {"carrier": "electron"}, "method": {"name": "r²SCAN supercell at one k-point, searched from several distortions in PBEsol, with the carrier's self-interaction avoided by taking its energy from an orbital of the distorted, neutral cell and its forces from a run with a twentieth of it", "program": "VASP 6.6.1, with our DFT code for the permittivities", "known_error": "In 34 cases in oxides and halides, of which only three were free holes, it agreed with measurement on whether a carrier traps itself."}, "notes": ["A starting distortion around a single atom was calculated for Na, and for no other element.", "The remaining notes are on the crystal's structure and ground state.", "The gap in r²SCAN is typically 20 to 30% too narrow, by our tests."], "caution": "Some of these results are doubtful; see the notes after them.", "values": {"trapping_energy_eV": 0.0}, "structure": {"cell": {"a": 4.466}, "sites": [["Na", "3c", 0, 0.5, 0.5], ["O", "1b", 0.5, 0.5, 0.5], ["Cl", "1a", 0, 0, 0]], "relaxed_in": "r²SCAN", "starting_structure": "a measured one from the Crystallography Open Database"}, "ground_state": {"method": "r²SCAN", "program": "our DFT code", "energy_above_hull_meV_per_atom": 7, "magnetic_order": "none"}, "notes_on_the_results": {"notes": ["The supercell has 50 atoms, and its images lie 10.0 Å apart. In that cell, at one mean-value k-point, away from Γ, VASP relaxed two starting distortions with PBEsol, in which none bound the electron, and then the likeliest of them with r²SCAN. In r²SCAN, at that k-point, the undistorted cell's lowest empty orbital is 51% on Na, 29% on Cl and 20% on O, counting only what lies within spheres about the atoms, which would miss much of it if it is s-like.", "No self-trapped electron was found. From the likeliest starting structure it spread too far to count as localised in both functionals, even when the forces that it exerts on the atoms were artificially increased. So the trapping energy is given as 0. A large polaron, wider than the cell, isn't ruled out.", "Another form of this crystal is 3 meV per atom lower, so this one may be unstable to a distortion that this supercell can't hold."]}, "run_times": {"this_property": ["Our DFT code, r²SCAN single point, 2 runs (5 atoms): 3 s (500 k-points) and 4 s (5×5×5 k-mesh) on 4 vCPUs (Intel Xeon).", "Our DFT code, r²SCAN DFPT Γ-point phonons, permittivity and Born charges with their ground state (5 atoms, 256 k-points, further k-points of its own for the field's response): 31 s on 4 vCPUs (AMD EPYC)."]}}